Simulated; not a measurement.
{"material": "amorphous Al₇₆Y₁₂Zr₁₂ oxide", "nominal_atomic_percent": {"Al": 29.69, "O": 60.94, "Y": 4.69, "Zr": 4.69}, "how_its_cells_were_made": "The learned potential PET-MAD-S 1.6 cooled 6 melts of about 99 atoms (starting temperature 3200 to 3600 K) at 70 to 78 K/ps, with its pressure corrected to DFT's, to 45% of their starting temperature, and then to 300 K in a few ps. VASP, in r²SCAN+rVV10 without spin, then relaxed each glass's atoms and volume at 0 K. Springs kept the hot anions from pairing. So fast a quench leaves more disorder than a real glass has, and the composition may really crystallise or unmix.", "cell": "Number 2 of 6. One cell's values scatter about the glass's.", "atoms_in_the_cell": {"Al": 30, "O": 61, "Y": 4, "Zr": 5}, "structure": {"method": "A learned potential's quench, last relaxed in r²SCAN+rVV10 by our DFT code.", "cubic_cell_side_angstrom": 10.412, "positions_angstrom": {"Al": [[7.12, 5.38, 10.15], [0.11, 9.0, 7.99], [4.68, 4.06, 7.2], [8.33, 2.2, 9.98], [1.39, 8.86, 0.4], [4.63, 7.71, 4.65], [1.54, 3.28, 3.03], [0.11, 2.55, 7.6], [6.31, 3.04, 1.78], [5.37, 3.33, 9.57], [3.06, 10.18, 8.76], [4.33, 8.19, 1.35], [0.96, 1.65, 0.26], [5.54, 9.5, 7.16], [4.89, 4.38, 4.23], [5.64, 10.38, 2.58], [3.53, 1.57, 1.12], [0.25, 6.23, 9.38], [7.5, 6.23, 4.76], [7.78, 2.28, 3.88], [2.63, 9.21, 5.96], [4.15, 5.51, 1.21], [9.3, 4.19, 1.46], [8.12, 7.0, 7.77], [1.34, 5.52, 1.17], [2.61, 5.91, 4.07], [2.93, 9.56, 3.22], [2.23, 3.96, 9.08], [7.31, 9.17, 4.7], [1.0, 4.86, 6.62]], "O": [[1.77, 3.3, 6.87], [2.83, 0.84, 10.11], [7.13, 3.43, 0.03], [10.36, 4.89, 0.03], [8.49, 8.73, 0.6], [1.59, 9.11, 9.01], [0.91, 8.86, 6.39], [2.35, 0.01, 4.65], [4.65, 8.97, 3.35], [5.0, 2.36, 0.6], [7.25, 9.55, 3.01], [1.43, 5.44, 8.27], [8.87, 9.43, 5.5], [8.72, 2.32, 8.27], [0.49, 10.39, 0.61], [1.97, 2.33, 1.58], [2.68, 4.66, 0.26], [5.32, 5.07, 10.14], [6.7, 4.7, 4.98], [6.65, 7.22, 10.02], [6.5, 0.33, 8.18], [9.08, 1.16, 3.66], [0.41, 4.51, 2.44], [10.3, 1.07, 6.66], [9.85, 4.07, 6.85], [3.92, 0.68, 2.56], [1.03, 2.59, 9.15], [8.65, 6.83, 3.6], [5.21, 6.8, 1.99], [6.2, 3.46, 7.93], [5.6, 9.44, 0.96], [6.43, 7.62, 4.77], [6.42, 10.24, 5.76], [2.7, 8.94, 1.58], [2.63, 6.05, 2.3], [6.36, 1.63, 2.96], [7.81, 5.43, 8.52], [7.98, 3.46, 2.58], [5.14, 4.23, 2.45], [4.54, 5.76, 7.42], [3.75, 7.16, 10.41], [6.72, 8.13, 7.72], [7.62, 0.77, 0.23], [4.28, 6.0, 4.62], [4.54, 9.14, 8.7], [0.2, 9.33, 3.32], [9.79, 7.36, 8.33], [0.88, 7.16, 0.37], [9.67, 2.38, 0.73], [1.03, 2.17, 4.26], [8.15, 5.56, 1.12], [3.82, 3.33, 8.58], [3.01, 0.26, 7.09], [2.58, 7.94, 4.37], [8.99, 9.81, 8.36], [7.81, 2.34, 5.66], [1.22, 5.83, 5.21], [4.63, 3.3, 5.64], [8.45, 6.25, 6.21], [2.87, 4.0, 3.94], [4.29, 8.57, 6.19]], "Y": [[2.88, 2.04, 5.53], [7.34, 7.43, 1.9], [9.08, 0.04, 1.78], [10.38, 7.62, 4.67]], "Zr": [[4.93, 7.03, 8.85], [7.81, 4.08, 6.81], [0.16, 0.4, 4.72], [8.1, 0.6, 6.94], [7.08, 9.42, 9.75]]}}, "density": {"method": "The volume that VASP's r²SCAN+rVV10 gave after the learned potential's quench.", "known_error": "It was 4% from the measured density (root mean square) in 45 oxide glasses and dense films.", "g_per_cm3": 3.82}, "thermal_conductivity": {"method": "Calculated by the harmonic theory of Allen and Feldman, in r²SCAN+rVV10 without spin, by our plane-wave PAW DFT code. That relaxed the cell's atoms again at its volume, to 0.003 eV/Å, and found its force constants by perturbation theory, at 500 eV and Γ. They were interpolated to 4×4×4 wavevectors, with the long-ranged forces of the Born charges. A mode's diffusivity sums its couplings to the others by the heat flux, and we gave that sum's delta function a Gaussian's standard deviation of 1.4 meV, which is four spacings of the lower half of the modes. The modes have Bose–Einstein statistics, and the structure is frozen at every temperature. Anharmonicity, the long free paths of sound waves, any electrons' heat and a film's interfaces are left out.", "known_error": "It usually reads low, and it failed its check on films. For about 55 bulk oxide glasses at room temperature, it gave a median 0.8 of the measured value, and 0.65 to 1.1 for eight in ten. About a quarter of those were measured as diffusivities, which we multiplied by our own heat capacities. For 19 oxide and nitride films the median was 0.8 too, but that range was 0.5 to 1.6, and it predicted the changes between one laboratory's films no better than assuming none. In–Zn and In–Ga–Zn oxides read 0.45 to 0.75, and no oxide of Hf or Zr could be checked. Other temperatures are nearly unchecked, and the cold values can be much lower still, as Si₃N₄'s was at 100 K.", "at_300_k_w_per_m_k": 1.22, "along_x_y_and_z_at_300_k_w_per_m_k": [1.24, 1.15, 1.28], "by_temperature_w_per_m_k": {"100 K": 0.478, "150 K": 0.747, "200 K": 0.955, "250 K": 1.11, "300 K": 1.22, "400 K": 1.37, "500 K": 1.46, "600 K": 1.51}}, "dielectric_response": {"method": "Perturbation theory in r²SCAN+rVV10 by our DFT code, on a shifted 2×2×2 mesh, with the ions' part from the harmonic modes at Γ. One soft mode can dominate that part in a cell.", "known_error": "These weren't themselves checked against measurements. In 356 oxide cells both constants were a median 2% above those of a method in VASP, whose static constant erred by about 25% against measured oxides. That one was 1.6 to 1.8 times too high for five of nine films with much La or Zr, and only 0.4 to 0.6 of the four highest measured constants, those of Nb₂O₅, SrTa₂O₆, LaLuO₃ and a bismuth borate.", "electronic_dielectric_constant": 3.21, "static_dielectric_constant": 11.2, "mean_born_charges_e": {"Al": 2.82, "O": -1.99, "Y": 3.63, "Zr": 4.48}}, "run_times": ["r²SCAN+rVV10 relaxation, perturbation theory with a field and Allen–Feldman sums in our DFT code (100 atoms): 377 s on 16 vCPUs (AMD EPYC)."]}